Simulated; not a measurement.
{"formula": "Zr2ON2", "space_group": "P1", "property": "point defect", "of": {"defect": "N on O's site", "site": ["O", "1a", 0.2908, 0.3005, 0.824]}, "method": {"name": "HSE06 supercell at one k-point, with the atoms held where r²SCAN left them after a search in PBEsol, and corrected for its size", "program": "VASP 6.6.1, with our DFT code for the band gap and the permittivities, and pydefect 0.10.1 for the correction", "known_error": "This sort of defect wasn't checked systematically, but donors' levels deeper than 0.1 eV were 0.3 eV from measured ones on average, and anion vacancies' 0.5 eV; it binds localised holes less deeply than our study in r²SCAN, by up to 2 eV in the widest gaps."}, "notes": ["Only the nearest neighbours are listed, so longer bonds may be left out.", "The remaining notes are on the crystal's structure and ground state.", "The gap in r²SCAN is typically 20 to 30% too narrow, by our tests."], "caution": "Some of these results are doubtful; see the notes after them.", "structure": {"cell": {"a": 8.784, "b": 8.788, "c": 8.79, "alpha": 109.63, "beta": 109.41, "gamma": 109.35}, "sites": [["Zr", "1a", 0, 0, 0], ["Zr", "1a", 0.0012, 0.4944, 0.5106], ["Zr", "1a", 0.0302, 0.2719, 0.8198], ["Zr", "1a", 0.21, 0.2385, 0.5383], ["Zr", "1a", 0.2387, 0.0142, 0.7858], ["Zr", "1a", 0.2442, 0.5279, 0.2992], ["Zr", "1a", 0.2882, 0.8159, 0.0389], ["Zr", "1a", 0.4627, 0.7696, 0.749], ["Zr", "1a", 0.4892, 0.0564, 0.5672], ["Zr", "1a", 0.5119, 0.5708, 0.0764], ["Zr", "1a", 0.529, 0.2729, 0.3287], ["Zr", "1a", 0.7157, 0.7443, 0.5426], ["Zr", "1a", 0.7391, 0.5291, 0.7797], ["Zr", "1a", 0.7413, 0.0186, 0.2923], ["Zr", "1a", 0.7876, 0.3154, 0.0439], ["Zr", "1a", 0.9616, 0.7697, 0.2564], ["O", "1a", 0.0242, 0.7512, 0.0315], ["O", "1a", 0.2342, 0.5567, 0.0456], ["O", "1a", 0.2908, 0.3005, 0.824], ["O", "1a", 0.4725, 0.4809, 0.2714], ["O", "1a", 0.5227, 0.0641, 0.8366], ["O", "1a", 0.7342, 0.2477, 0.2363], ["O", "1a", 0.7813, 0.2852, 0.7797], ["O", "1a", 0.9894, 0.0372, 0.2551], ["N", "1a", 0.0071, 0.2542, 0.0601], ["N", "1a", 0.0186, 0.5684, 0.2999], ["N", "1a", 0.2052, 0.7559, 0.7557], ["N", "1a", 0.2159, 0.9833, 0.5178], ["N", "1a", 0.2618, 0.49, 0.5256], ["N", "1a", 0.2816, 0.0721, 0.0606], ["N", "1a", 0.4769, 0.3012, 0.5524], ["N", "1a", 0.4851, 0.7976, 0.5154], ["N", "1a", 0.5129, 0.0191, 0.324], ["N", "1a", 0.5205, 0.7866, 0.0185], ["N", "1a", 0.7003, 0.5104, 0.012], ["N", "1a", 0.72, 0.7672, 0.8053], ["N", "1a", 0.7611, 0.7989, 0.3323], ["N", "1a", 0.7878, 0.5335, 0.556], ["N", "1a", 0.974, 0.2637, 0.5613], ["N", "1a", 0.9777, 0.9957, 0.742]], "relaxed_in": "r²SCAN", "starting_structure": "a calculated one from the Materials Project"}, "values": {"host_band_gap_eV": 2.65, "stable_charges": [0, -1], "further_charges_may_be_stable": true, "transition_levels": [{"charges": "0/-1", "above_valence_band_eV": 0.08, "below_conduction_band_eV": 2.57}]}, "ground_state": {"method": "r²SCAN", "program": "our DFT code", "energy_above_hull_meV_per_atom": 0, "magnetic_order": "none"}, "notes_on_the_results": {"notes": ["Charges from +1 to −1 were calculated, in a supercell of 80 atoms whose images lie 10.1 Å apart. There, at one mean-value k-point, away from Γ, VASP relaxed twelve defect structures with PBEsol, and then, with r²SCAN, the best at each charge that the defect held. A relaxation stops, often at its first step in the second functional, once it is predicted to gain under 4 meV more in the first or 8 meV in the second, and that gain is counted. One that runs out of steps may have up to 50 meV left. The size correction (after Kumagai and Oba) uses a static permittivity of 26 to 30 by axis. Of three sites it is on the one that is lowest at a charge of −1, by 0.02 and 0.05 eV in PBEsol. Its other charges were started only there, and on another site its levels may differ. Of the eight sites that O has, only three were calculated.", "VASP then ran HSE06 on two of the defect's structures and on the perfect cell, with the atoms held. Those are the states that were stable in r²SCAN or might become so, and the hybrid hasn't tested any other charge. The valence-band top is the perfect cell's highest level, moved by r²SCAN's step from its k-point to the true top, and the gap of 2.6 eV is HSE06's by our DFT code.", "As the Fermi level rises through the gap, the defect's charge goes from 0 to −1. (0/−1) lies 0.08 eV above the valence-band top and 2.57 eV below the conduction-band bottom. No positive state was found to be stable in the gap (but no starting structure put a second hole into the first one's distortion).", "Counting from the valence-band top, the study from r²SCAN's energies, in the same gap, has (0/−1) at 0.03 eV. That study's energy at a charge of 0 isn't plain r²SCAN's, whose self-interaction tends to spread a carrier. The trapped hole's energy is taken from its orbital, as calculated in the same structure without that carrier.", "At a charge of −1, it has 4 Zr at 2.13 to 2.19 Å, where O had 4 Zr at 2.18 to 2.29 Å. At a charge of 0, with one unpaired electron and 66% of the atoms' spin on two N, it has 4 Zr at 2.14 to 2.18 Å, where O had 4 Zr at 2.18 to 2.29 Å.", "HSE06 often makes so wide a gap too narrow, by a few tenths of an eV or, in the widest, by over 2 eV, so levels may lie further from one edge or both than is given, and one just inside the true gap may be missed.", "Another form of this crystal is 2 meV per atom lower, so this one may be unstable to a distortion that this supercell can't hold."]}, "run_times": {"this_property": ["Our DFT code, r²SCAN single point (40 atoms, 3×3×3 k-mesh): 23 s on 16 vCPUs (Intel Xeon).", "Our DFT code, HSE06 single point with band energies (40 atoms, 3×3×3 k-mesh, bands at 2 k-points): 7.7 min on 32 vCPUs (Intel Xeon).", "Our DFT code, r²SCAN single point with band energies (40 atoms, 48 k-points, bands at 4 k-points): 19 s on 16 vCPUs (Intel Xeon).", "Our DFT code, r²SCAN DFPT Γ-point phonons, permittivity and Born charges with their ground state (40 atoms, 3×3×3 k-mesh, further k-points of its own for the field's response): 8.4 min on 16 vCPUs (Intel Xeon).", "pydefect, finite-size charge corrections, 18 runs: 2 to 4 s each on 4 vCPUs, summing to 42 s.", "Its runs, timed or not, include those on the perfect crystal, and the semilocal search for the defect's structures."]}}